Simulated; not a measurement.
{"formula": "BaPdS2", "space_group": "Cmcm", "property": "point defect", "of": {"defect": "F on S's site"}, "method": {"name": "r²SCAN+rVV10 supercell at one k-point, searched from several starting structures in PBEsol, corrected for its size, and set against HSE06's band edges", "program": "VASP 6.6.1, with our DFT code for the band edges and the permittivity, and pydefect 0.10.1 for the correction", "known_error": "Twenty donors' levels were 0.15 eV from measured ones on average, but the seven deeper than 0.1 eV were 0.4 off and the worst 1.4; formation energies were 0.5 eV off for Schottky and Frenkel pairs, nearly all in halides, and a like calculation of neutral oxygen vacancies was 0.8 eV off."}, "notes": ["Charges from +1 to −1 were calculated, in a supercell of 48 atoms whose images lie 10.7 Å apart. There, at one mean-value k-point, away from Γ, VASP relaxed twelve defect structures with PBEsol, and then, with r²SCAN+rVV10, the best at each charge that the defect held. A relaxation stops, often at its first step in the second functional, once it is predicted to gain under 4 meV more in the first or 8 meV in the second, and that gain is counted. One that runs out of steps may have up to 50 meV left. The size correction (after Kumagai and Oba) uses a static permittivity of 10 to 27 by axis, from our DFT code's perturbation theory with r²SCAN. That functional gives this crystal a direct gap of only 0.32 eV, so the permittivity is a rough one, from a coarse k-mesh that avoids the points of high symmetry.", "F₂ is taken as no richer than at 1000 K and 1 bar, and all else is at 0 K."], "caution": "Some of these results are doubtful; see the notes after them.", "structure": {"cell": {"a": 6.782, "b": 10.663, "c": 5.6}, "sites": [["Ba", "4c", 0, 0.3496, 0.25], ["Pd", "4a", 0, 0, 0], ["S", "8g", 0.2374, 0.0965, 0.25]], "relaxed_in": "r²SCAN+rVV10", "starting_structure": "a calculated one from the Materials Project"}, "values": {"host_band_gap_eV": 1.19, "stable_charges": [1, 0, -1], "transition_levels": [{"charges": "+1/0", "above_valence_band_eV": 0.77, "below_conduction_band_eV": 0.42}, {"charges": "0/-1", "above_valence_band_eV": 0.81, "below_conduction_band_eV": 0.38}], "formation_energy_with_fermi_level_at_valence_band_top_eV": {"+1": 1.01, "0": 1.79, "-1": 2.6}, "formation_energy_with_fermi_level_in_mid_gap_eV": 1.61, "growth_for_these_energies": {"favours_the_defect": "most", "chemical_potentials_from_elements_at_0_K_eV": {"F": -4.31, "S": -0.85}, "in_equilibrium_with": ["the phases into which the crystal would decompose, in its place", "solid BaS from the Materials Project", "solid PdS from the Materials Project", "solid BaF₂ from the Materials Project", "solid Pd₁₆S₇ from the Materials Project"]}, "unpaired_electrons": {"+1": 0, "0": 1, "-1": 0}, "capture_of_a_carrier": {"charge_before": 0, "captures": "hole", "zero_phonon_line_eV": 0.77, "relaxation_energy_eV": 0.56, "mean_phonon_energy_meV": 8, "huang_rhys_factor": 69.9, "classical_barrier_to_nonradiative_capture_eV": 0.02, "emission_peak_if_radiative_eV": null, "emission_width_at_300_K_eV": null}}, "ground_state": {"method": "r²SCAN+rVV10", "program": "our DFT code", "energy_above_hull_meV_per_atom": 15, "magnetic_order": "none"}, "notes_on_the_results": {"notes": ["Aligned by the mean electrostatic potential, HSE06's valence-band top lies 0.67 eV below r²SCAN+rVV10's, and its conduction-band bottom 0.24 eV above r²SCAN+rVV10's, whose gap is 0.28 eV with the supercell's settings. Unless it is said below, a deep level stays put while those edges move, so its depth changes by that edge's shift.", "At a charge of +1, it has 1 Pd at 2.19 Å and 2 Ba at 2.66 to 2.70 Å, where S had 2 Pd at 2.37 Å and 4 Ba at 3.14 to 3.37 Å (of which 2 Ba are now 3.64 to 3.98 Å away and 1 Pd is now 3.21 Å away), and lies 0.8 Å off the site. At a charge of 0, with one unpaired electron and 76% of the atoms' spin on two Pd and two S, it has 3 Ba at 2.60 to 2.74 Å and 1 S at 3.16 Å, where S had 2 Pd at 2.37 Å and 4 Ba at 3.14 to 3.37 Å (of which 1 Ba is now 3.88 Å away and 2 Pd are now 3.47 Å away), and lies 1.2 Å off the site. At a charge of −1, it has 3 Ba at 2.59 to 2.71 Å and 1 S at 3.12 Å, where S had 2 Pd at 2.37 Å and 4 Ba at 3.14 to 3.37 Å (of which 1 Ba is now 3.91 Å away and 2 Pd are now 3.61 Å away), and lies 1.3 Å off the site.", "These energies put the crystal 15 meV per atom above its competing phases of other formulas, which is within the functional's error, so it is taken as level with them, which narrows the chemical potentials' range or fixes them.", "At a charge of 0 the defect can capture a hole from the valence-band top, which frees 0.77 eV. The atoms then move, by 10.2 amu^½ Å in mass-weighted distance, and give 0.56 eV to phonons, so the emission peaks at 0.22 eV. Of that relaxation, 0.08 eV is the correction for the cell's size, mostly for the ions' polarisation beyond it. The motion and its forces are only those within the cell. By the forces that set off that motion, the phonons' mean energy is 8 meV, and so the Huang–Rhys factor is 70. That makes the band 0.16 eV wide at half its height in the cold, and 0.40 eV at 300 K. The two states' parabolas cross 0.02 eV up, which is the classical barrier to capture without light. Any error in HSE06's gap passes into these energies. Stiff modes rule the phonons' mean energy, so the Huang–Rhys factor is a lower bound. By these energies so much of what the capture frees goes to phonons that it would hardly give light, so its peak and width are only for information. In our tests in GaN, this method's emission peaks were 0.15 to 0.9 eV too low.", "Not every starting structure settled in the search for a distortion that traps an electron at a charge of +1, so a lower state at a charge of 0 may have been missed.", "These further numbers aren't settled. At a charge of 0 the search for a trapped electron found one that is bound by 0.44 eV, but its level reached the gap's other edge, where this method can't follow it. The distortion that traps the electron costs 0.18 eV, so that its light would peak at 0.57 eV.", "The depth of the level (0/−1) is nearly all the valence-band top's move to HSE06's and the size correction, so it may in truth be shallow. The charge 0 is stable by only 0.02 eV, which is within this method's error, so it may not be stable at all. Only the nearest neighbours are listed, so longer bonds may be left out.", "The remaining notes are on the crystal's structure and ground state.", "In r²SCAN+rVV10, a gap as narrow as this crystal's is often half the real one, or less."]}, "run_times": {"this_property": ["Our DFT code, r²SCAN single point, 2 runs (8 atoms): 9 s (48 k-points) and 11 s (192 k-points) on 4 vCPUs (AMD EPYC).", "Our DFT code, r²SCAN single point with band energies, 3 runs (8 atoms): from 6 s (105 k-points, bands at 4 k-points) to 20 s (120 k-points, bands at 108 k-points) on 4 vCPUs (AMD EPYC), summing to 37 s.", "Our DFT code, HSE06 single point with band energies (8 atoms, 105 k-points, bands at 1 k-point): 78 s on 16 vCPUs (AMD EPYC).", "Our DFT code, r²SCAN DFPT permittivity and Born charges with their ground state (8 atoms, 48 k-points): 3.3 min on 4 vCPUs (AMD EPYC).", "Our DFT code, r²SCAN DFPT Γ-point phonons with their ground state (8 atoms, 48 k-points): 5.0 min on 16 vCPUs (AMD EPYC).", "pydefect, finite-size charge corrections, 18 runs: 2 to 3 s each on 4 vCPUs, summing to 45 s.", "Its runs, timed or not, include those on the perfect crystal, and any on an element, but not those behind its hull of competing phases."]}}